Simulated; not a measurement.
{"formula": "Al2O3", "space_group": "C2/c", "property": "effective masses", "method": {"name": "r²SCAN without spin–orbit coupling or phonons, as the bare bands' conductivity masses, averaged over each edge's carriers at 300 K", "program": "The DFT code and BoltzTraP2 26.3.1", "known_error": "We have no test on bands as narrow as its holes', whose masses depend strongly on the functional, and whose real carriers often hop as small polarons, while in our tests the electrons' masses of 12 semiconductors were 8% off HSE06's."}, "notes": ["A carrier's mass is the harmonic mean over directions.", "The distance to the next band is the least at one k-point, among the states within 0.1 eV of the edge.", "The remaining notes are on the crystal's structure and ground state.", "The gap in r²SCAN is typically 20 to 30% too narrow, by our tests."], "values": {"electron_mass_mₑ": 0.45, "electron_masses_by_direction_mₑ": {"at 25° from the normal to the ab plane": 0.44, "at 2° from [10−1]": 0.45, "along b": 0.47}, "electron_density_of_states_mass_mₑ": 0.45, "effective_density_of_conduction_states_at_300_K_per_cm3": 7.5e+18, "conduction_bottom_at": "Γ", "distance_to_the_next_conduction_band_eV": 3.74, "hole_mass_mₑ": 3.4, "hole_masses_by_direction_mₑ": {"along b": 2.5, "at 15° from [101]": 3.4, "at 17° from [10−1]": 5.0}, "hole_density_of_states_mass_mₑ": 4.5, "effective_density_of_valence_states_at_300_K_per_cm3": 2.4e+20, "valence_top_at": "Γ", "distance_to_the_next_valence_band_eV": 0.08}, "structure": {"cell": {"a": 8.741, "b": 5.706, "c": 5.091, "beta": 114.39}, "sites": [["Al", "8f", 0.1652, 0.0909, 0.0797], ["O", "4e", 0, 0.0413, 0.25], ["O", "8f", 0.2141, 0.3906, 0.1508]], "relaxed_in": "r²SCAN", "starting_structure": "a calculated one from the Materials Project"}, "ground_state": {"method": "r²SCAN", "program": "dft", "energy_above_hull_meV_per_atom": 141, "magnetic_order": "none"}, "notes_on_the_results": {"notes": ["The remaining notes are on the crystal's structure and ground state.", "The crystal lies 141 meV per atom above another structure of this formula, a measured one (COD 2300448) in space group R-3c."]}, "run_times": {"this_property": ["r²SCAN single point with band energies, 3 runs (10 atoms, 80 k-points): from 8 s (bands at 1 k-point) to 16 s (bands at 129 k-points) on 4 vCPUs (Intel Xeon), summing to 38 s.", "r²SCAN single point with band energies, 3 runs (10 atoms, 80 k-points): from 4 s (bands at 282 k-points) to 6 s (bands at 320 k-points) on 16 vCPUs (Intel Xeon), summing to 15 s.", "BoltzTraP2, band interpolation and Boltzmann transport (10 atoms, 5 bands, 526 irreducible k-points): 9 s on 4 vCPUs (Intel Xeon).", "Together these used 7.1 vCPU-minutes."]}}